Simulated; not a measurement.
{"formula": "Cr4GeC2S", "space_group": "P-6m2", "property": "band gap", "method": {"name": "HSE06, without phonons or spin–orbit coupling", "program": "dft", "known_error": "In our tests HSE06 left no gap in two magnets that are measured to have one of about 1 eV or more."}, "notes": ["The calculation keeps the crystal's symmetry, so it could miss a gap that needs orbitals or charges to order, or atoms to pair.", "The remaining notes are on the crystal's structure and ground state.", "r²SCAN can give a metal moments that are too large, or that the real one lacks, and can choose the wrong order."], "caution": "The crystal's structure or ground state is in some doubt; see the notes after the results.", "values": {"band_gap_eV": 0.0}, "structure": {"cell": {"a": 3.105, "c": 11.324}, "sites": [["Cr", "2g", 0, 0, 0.3551], ["Cr", "2h", "1/3", "2/3", 0.1767], ["Ge", "1a", 0, 0, 0], ["C", "2i", "2/3", "1/3", 0.2617], ["S", "1d", "1/3", "2/3", 0.5]], "relaxed_in": "r²SCAN", "starting_structure": "a calculated one from the Open Quantum Materials Database"}, "ground_state": {"method": "r²SCAN", "program": "dft", "energy_above_hull_meV_per_atom": 11, "band_gap_eV": 0.0, "magnetic_order": "antiferromagnetic", "kind_of_order_is_decided_in_this_method": false}, "notes_on_the_results": {"notes": ["The remaining notes are on the crystal's structure and ground state.", "The magnetic order is undecided, since the lowest states are too close to rank with confidence."]}, "run_times": {"this_property": ["HSE06 single point with band energies (16 atoms, 162 k-points, bands at 7 k-points, spin-polarised): 3.9 min on 16 vCPUs (Intel Xeon).", "HSE06 single point with band energies (16 atoms, 162 k-points, bands at 7 k-points, spin-polarised): 2.8 min on 32 vCPUs (Intel Xeon).", "PBEsol+U single point, 6 runs (16 atoms, 25 k-points, spin-polarised): 6 to 15 s each on 4 vCPUs (AMD EPYC), summing to 67 s.", "PBEsol+U search for the lowest filling of the orbitals (16 atoms, 25 k-points, spin-polarised, light settings): 16 s on 4 vCPUs (AMD EPYC).", "Together these used 2.6 vCPU-hours."]}}